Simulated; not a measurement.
{"material": "amorphous SiO₂/largely crystalline HfO₂ with an oxide layer of 50% In and 50% Th", "family": "dipole layers between amorphous silica and largely crystalline hafnia", "design": {"dopant": "Th", "codopant": "In", "share": 50}, "added_cations_1e14_per_cm2": {"In": 3.63, "Th": 3.63}, "method": "Learned potentials made this structure. NEP89 quenched the two films, and PET-MAD relaxed them, and then, with every mass set to 25 u, melted the middle of the stack at 5000 K, held it at 3200 K for 4.5 ps, cooled it to 1400 K in 9 ps and then to 100 K, and relaxed it. r²SCAN at 500 eV (PAW, Γ point, dipole correction) then relaxed it for up to 12 steps, towards 0.12 eV/Å. Atoms tagged 0 stayed where the potentials put them, and those tagged 2 moved as one body. The undoped stacks' and crystalline oxides' values were calculated beforehand in the DFT code, with the same PAW files. A threshold shift is the vacuum step of a blank, which is the same stack with a layer of HfO₂, less this stack's.", "check_against_measurements": "This method missed its check: for six elements, differences between mean shifts were 0.32 V off, where 0.25 was allowed and predicting no change gives 0.44. That supports a large change's direction, and not its size. The other quantities are unchecked. No measured shift was compared for In. No measured shift was compared for Th.", "limits": "There is no silicon channel, gate metal or fixed charge, and the layer was put at the interface by hand. The potentials have no explicit long-range electrostatics. PET-MAD's energies favour large dipoles more than r²SCAN's do, so it probably exaggerates differences between layers. The slab's free faces can set its gap. The melt's height is fixed by an assumed volume for each oxide, which the added thickness mostly repeats.", "note": "This is one small glass. Its step scatters from glass to glass by 0.6 to 1.2 V, depending on the layer, so only the mean of many is a prediction. A state's shares are as the DFT code divides it among the atoms, and another division would give other shares.", "zero_of_the_shifts": "The blank only adds HfO₂ to HfO₂, which should shift nothing, yet its vacuum step lies 0.26 ± 0.05 V from that of the stack with no layer, for an unknown cause. So the zero of these shifts is unsure by about that much, and those from the blank were mostly more negative than the measured ones. This layer's mean shift is negative from the blank and positive from the stack with no layer, so the calculation doesn't show which way it moves a threshold.", "threshold_shift_of_all_cells_V": {"mean": -0.2, "standard_error": 0.065, "cells": 126, "mean_from_the_stack_with_no_layer": 0.063}, "r2SCAN": {"vacuum_step_hafnia_less_silica_eV": -0.531, "slab_gap_eV": 3.757, "highest_filled_state_shares": {"Si": 0.0, "O": 0.94, "Hf": 0.03, "In": 0.02, "Th": 0.0}, "lowest_empty_state_shares": {"Si": 0.02, "O": 0.54, "Hf": 0.11, "In": 0.29, "Th": 0.05}, "threshold_shift_V": -0.09, "largest_force_left_eV_per_angstrom": 0.098, "dopants": {"In": {"effective_coordination_number": 4.94, "oxygen_bond_angstrom": 2.122, "share_of_its_oxygens_on_Si": 0.25, "share_of_its_oxygens_on_Hf": 0.75}, "Th": {"effective_coordination_number": 5.11, "oxygen_bond_angstrom": 2.291, "share_of_its_oxygens_on_Si": 0.68, "share_of_its_oxygens_on_Hf": 0.26}}, "Si_O_Si_bridges": 39, "oxygens_on_one_Si": 18, "O_O_bonds": 0}, "structure_from_the_learned_potentials": {"cell_angstrom": [10.5, 10.5, 30.0], "elements": "Si O O Si Si O O O O Si O O O Si O Si O Si O O O O Si O Si Si Si Si O O Si O O O Si Si Si Si O O O O Si O O O Si O O O O O O O O Si O O O O O O O O O Si O Si O Si O Si O O O Hf O O Hf O Hf Hf Hf O O Hf Hf O Hf O O O Hf O Hf O O O O O Hf Hf O O Hf O Hf O O O O O O Hf Hf O O Hf O O O O O Hf O Hf O O O Hf O Hf O O O Hf Hf O O Hf O O O O In O O Th O In O O O In O O In Th O O O O Th Th O O", "tags": "0111101011101010110111000111001100110100100001010011111111011110001000012122112121212112222112111121222122111121111221221211222222122112121121211111111111111111111111", "positions_angstrom": [[6.169, 8.598, 8.701], [9.014, 1.469, 15.125], [9.764, 3.188, 9.928], [8.922, 0.984, 11.94], [6.11, 4.548, 11.392], [3.147, 6.063, 6.942], [1.267, 6.982, 11.721], [7.966, 6.501, 6.199], [5.566, 8.252, 10.169], [7.521, 9.194, 13.444], [9.567, 7.312, 16.238], [3.481, 0.656, 8.362], [4.91, 3.874, 10.557], [1.668, 5.991, 7.632], [6.091, 5.364, 17.04], [1.436, 3.488, 6.333], [8.065, 7.348, 10.897], [10.471, 1.15, 14.471], [7.749, 8.847, 8.893], [1.367, 7.803, 14.183], [4.985, 1.179, 10.381], [10.234, 0.851, 12.852], [9.06, 3.06, 6.679], [9.16, 4.525, 7.323], [2.323, 1.757, 8.55], [8.862, 3.777, 11.161], [7.298, 4.932, 16.058], [1.396, 7.753, 10.258], [2.502, 4.258, 5.32], [5.231, 5.897, 5.542], [8.894, 7.899, 9.586], [2.488, 8.912, 10.397], [0.892, 1.212, 9.071], [1.892, 6.64, 9.112], [6.496, 7.484, 11.298], [10.003, 5.876, 16.836], [6.396, 6.218, 6.686], [1.795, 9.382, 14.572], [6.425, 4.864, 7.623], [9.197, 1.808, 7.712], [6.123, 3.956, 12.865], [5.918, 7.503, 7.542], [6.14, 3.351, 7.046], [2.119, 2.193, 6.997], [5.834, 2.175, 8.116], [2.858, 2.707, 9.753], [3.899, 4.96, 5.97], [5.78, 6.107, 11.518], [10.445, 3.09, 5.738], [4.702, 3.563, 6.297], [3.653, 7.654, 12.804], [0.997, 2.324, 14.747], [7.482, 4.38, 10.55], [8.364, 2.496, 12.051], [6.329, 8.452, 12.575], [4.058, 2.549, 10.837], [3.805, 2.099, 12.338], [9.15, 0.718, 10.319], [7.493, 2.953, 6.164], [2.127, 5.404, 13.548], [7.712, 0.088, 12.602], [10.379, 8.384, 10.005], [0.531, 10.226, 15.107], [9.209, 6.753, 8.53], [0.376, 6.528, 6.712], [5.028, 0.92, 8.78], [8.863, 8.338, 13.436], [9.854, 1.72, 9.195], [5.696, 10.062, 8.28], [9.309, 6.097, 7.082], [1.32, 4.409, 7.693], [2.272, 6.912, 13.052], [7.395, 10.106, 22.862], [8.103, 8.254, 18.835], [2.142, 2.37, 24.628], [5.646, 3.742, 23.152], [7.094, 5.697, 19.752], [2.255, 10.053, 13.18], [3.897, 6.325, 24.255], [0.503, 8.685, 19.0], [2.145, 3.74, 23.155], [5.715, 4.563, 18.854], [9.145, 8.992, 23.155], [7.297, 0.446, 19.068], [5.648, 5.18, 24.679], [7.32, 1.98, 20.559], [9.333, 10.014, 19.249], [7.394, 7.58, 22.671], [0.397, 6.327, 24.255], [0.392, 7.579, 22.671], [9.145, 7.621, 24.628], [5.82, 8.469, 20.774], [2.181, 9.911, 19.336], [5.647, 10.43, 24.678], [0.43, 7.451, 20.572], [2.051, 8.724, 21.069], [1.842, 6.12, 20.385], [8.887, 3.535, 21.076], [2.142, 7.62, 24.63], [9.221, 1.07, 20.62], [2.144, 8.991, 23.156], [7.397, 6.326, 24.254], [3.89, 7.579, 22.672], [3.777, 2.831, 15.24], [0.396, 1.077, 24.253], [0.395, 10.104, 22.865], [0.653, 2.026, 20.489], [5.033, 2.724, 18.592], [2.383, 0.816, 20.783], [2.512, 4.345, 17.096], [0.392, 2.328, 22.669], [7.614, 3.177, 18.866], [5.39, 0.826, 20.614], [9.014, 4.655, 19.452], [7.615, 7.438, 20.566], [9.145, 10.43, 24.678], [3.889, 2.328, 22.669], [1.96, 4.57, 18.99], [0.397, 4.856, 22.866], [2.146, 10.429, 24.679], [2.515, 2.562, 18.958], [5.643, 2.372, 24.624], [0.164, 3.503, 19.177], [5.426, 9.812, 19.17], [2.148, 5.178, 24.68], [3.896, 1.078, 24.253], [9.143, 2.372, 24.624], [3.896, 4.855, 22.865], [5.643, 7.621, 24.627], [9.146, 3.742, 23.153], [2.177, 3.514, 21.064], [7.396, 1.078, 24.251], [3.895, 10.104, 22.865], [0.552, 0.654, 18.95], [7.784, 5.832, 14.826], [5.645, 8.992, 23.154], [3.924, 2.259, 20.496], [7.391, 2.331, 22.668], [5.675, 3.463, 20.965], [4.984, 9.781, 15.752], [9.147, 5.18, 24.678], [9.18, 8.812, 21.042], [7.396, 4.857, 22.863], [8.958, 10.262, 17.251], [1.989, 4.049, 15.093], [8.633, 4.953, 17.17], [3.772, 8.562, 19.157], [5.502, 2.26, 14.035], [0.204, 5.836, 18.294], [7.969, 8.488, 16.739], [5.955, 8.976, 17.342], [9.564, 4.853, 12.111], [3.039, 9.342, 15.624], [3.582, 2.251, 17.197], [4.988, 10.49, 13.845], [5.711, 1.071, 16.196], [3.711, 7.11, 20.598], [3.918, 9.722, 11.921], [6.968, 9.23, 14.981], [3.786, 0.269, 18.153], [9.339, 6.214, 20.7], [7.007, 3.396, 15.636], [9.74, 6.355, 13.722], [7.832, 1.653, 16.95], [0.19, 5.188, 15.55], [4.021, 5.369, 19.418]]}, "structure_after_r2SCAN": {"cell_angstrom": [10.5, 10.5, 30.0], "elements": "Si O O Si Si O O O O Si O O O Si O Si O Si O O O O Si O Si Si Si Si O O Si O O O Si Si Si Si O O O O Si O O O Si O O O O O O O O Si O O O O O O O O O Si O Si O Si O Si O O O Hf O O Hf O Hf Hf Hf O O Hf Hf O Hf O O O Hf O Hf O O O O O Hf Hf O O Hf O Hf O O O O O O Hf Hf O O Hf O O O O O Hf O Hf O O O Hf O Hf O O O Hf Hf O O Hf O O O O In O O Th O In O O O In O O In Th O O O O Th Th O O", "tags": "0111101011101010110111000111001100110100100001010011111111011110001000012122112121212112222112111121222122111121111221221211222222122112121121211111111111111111111111", "positions_angstrom": [[6.169, 8.598, 8.701], [8.956, 1.333, 15.075], [9.791, 3.187, 9.913], [8.942, 0.966, 11.922], [6.138, 4.521, 11.361], [3.147, 6.063, 6.942], [1.301, 6.95, 11.726], [7.966, 6.501, 6.199], [5.57, 8.222, 10.161], [7.571, 9.171, 13.411], [9.622, 7.232, 16.254], [3.481, 0.656, 8.362], [4.929, 3.875, 10.511], [1.668, 5.991, 7.632], [6.15, 5.284, 17.06], [1.436, 3.488, 6.333], [8.053, 7.313, 10.869], [10.443, 1.086, 14.45], [7.749, 8.847, 8.893], [1.406, 7.77, 14.181], [4.99, 1.189, 10.377], [10.248, 0.769, 12.825], [9.06, 3.06, 6.679], [9.16, 4.525, 7.323], [2.323, 1.757, 8.55], [8.894, 3.775, 11.148], [7.347, 4.85, 16.068], [1.4, 7.734, 10.273], [2.502, 4.258, 5.32], [5.231, 5.897, 5.542], [8.894, 7.894, 9.588], [2.485, 8.902, 10.381], [0.892, 1.212, 9.071], [1.892, 6.64, 9.112], [6.498, 7.455, 11.294], [10.06, 5.789, 16.835], [6.396, 6.218, 6.686], [1.817, 9.354, 14.558], [6.425, 4.864, 7.623], [9.197, 1.808, 7.712], [6.181, 3.899, 12.819], [5.918, 7.503, 7.542], [6.14, 3.351, 7.046], [2.119, 2.193, 6.997], [5.834, 2.175, 8.116], [2.862, 2.706, 9.75], [3.899, 4.96, 5.97], [5.792, 6.076, 11.523], [10.445, 3.09, 5.738], [4.702, 3.563, 6.297], [3.685, 7.635, 12.793], [0.905, 2.316, 14.716], [7.506, 4.349, 10.516], [8.431, 2.492, 12.053], [6.361, 8.424, 12.567], [4.068, 2.564, 10.827], [3.821, 2.137, 12.332], [9.144, 0.71, 10.298], [7.493, 2.953, 6.164], [2.206, 5.37, 13.567], [7.72, 0.07, 12.564], [10.378, 8.361, 10.03], [0.549, 10.188, 15.101], [9.209, 6.753, 8.53], [0.376, 6.528, 6.712], [5.028, 0.92, 8.78], [8.909, 8.312, 13.389], [9.854, 1.72, 9.195], [5.696, 10.062, 8.28], [9.309, 6.097, 7.082], [1.32, 4.409, 7.693], [2.313, 6.874, 13.055], [7.504, 9.925, 22.863], [8.107, 8.16, 18.84], [2.251, 2.19, 24.629], [5.755, 3.561, 23.153], [7.2, 5.541, 19.748], [2.268, 10.033, 13.172], [4.006, 6.144, 24.256], [0.586, 8.541, 18.998], [2.254, 3.56, 23.156], [5.816, 4.412, 18.858], [9.254, 8.811, 23.156], [7.38, 0.33, 19.064], [5.757, 4.999, 24.68], [7.422, 1.837, 20.56], [9.432, 9.881, 19.246], [7.503, 7.399, 22.672], [0.506, 6.146, 24.256], [0.502, 7.398, 22.672], [9.254, 7.441, 24.629], [5.914, 8.308, 20.796], [2.278, 9.758, 19.343], [5.756, 10.249, 24.679], [0.527, 7.306, 20.573], [2.149, 8.571, 21.067], [1.943, 5.981, 20.364], [8.998, 3.378, 21.071], [2.252, 7.439, 24.631], [9.314, 0.914, 20.618], [2.254, 8.81, 23.157], [7.506, 6.146, 24.255], [3.999, 7.398, 22.673], [3.758, 2.728, 15.222], [0.505, 0.897, 24.254], [0.504, 9.924, 22.866], [0.752, 1.878, 20.495], [5.186, 2.561, 18.556], [2.48, 0.671, 20.786], [2.576, 4.258, 17.09], [0.501, 2.148, 22.67], [7.735, 3.031, 18.849], [5.494, 0.662, 20.63], [9.123, 4.505, 19.45], [7.718, 7.277, 20.566], [9.254, 10.249, 24.679], [3.998, 2.148, 22.67], [2.048, 4.437, 18.977], [0.506, 4.675, 22.866], [2.255, 10.248, 24.68], [2.65, 2.446, 18.945], [5.752, 2.191, 24.625], [0.274, 3.357, 19.186], [5.527, 9.656, 19.188], [2.257, 4.998, 24.681], [4.005, 0.897, 24.254], [9.252, 2.191, 24.625], [4.005, 4.674, 22.866], [5.752, 7.44, 24.627], [9.255, 3.562, 23.154], [2.278, 3.347, 21.065], [7.505, 0.897, 24.252], [4.004, 9.924, 22.866], [0.661, 0.518, 18.96], [7.817, 5.769, 14.84], [5.754, 8.812, 23.155], [4.027, 2.086, 20.49], [7.5, 2.15, 22.669], [5.787, 3.3, 20.954], [5.026, 9.697, 15.689], [9.256, 4.999, 24.679], [9.28, 8.654, 21.032], [7.506, 4.676, 22.864], [9.046, 10.154, 17.252], [2.02, 3.973, 15.095], [8.693, 4.859, 17.151], [3.88, 8.398, 19.168], [5.504, 2.231, 14.011], [0.267, 5.696, 18.283], [8.018, 8.403, 16.73], [6.021, 8.938, 17.287], [9.585, 4.875, 12.073], [3.064, 9.323, 15.611], [3.694, 2.117, 17.189], [5.029, 10.457, 13.795], [5.646, 1.006, 16.164], [3.828, 6.943, 20.601], [3.92, 9.692, 11.908], [7.034, 9.224, 14.953], [3.886, 0.146, 18.237], [9.442, 6.066, 20.682], [7.032, 3.312, 15.649], [9.772, 6.318, 13.738], [7.815, 1.496, 16.949], [0.242, 5.129, 15.53], [4.124, 5.181, 19.444]]}, "run_times": ["melt and quench of 2 cells with the learned potential PET-MAD, 64 runs (166 atoms): 2,127 to 7,478 s each on 4 vCPUs (AMD EPYC, Intel Xeon).", "r²SCAN relaxation, 128 runs (166 atoms): 109 to 1,569 s each on 16 vCPUs (AMD EPYC, Intel Xeon).", "HSE06 single point, 4 runs (166 atoms): 486 to 1,029 s each on 16 vCPUs (AMD EPYC, Intel Xeon)."]}